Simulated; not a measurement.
{"formula": "Bi2Si3O9", "space_group": "P6_3/m", "property": "point defect", "of": {"defect": "P on Si's site"}, "method": {"name": "DD-RSH-CAM supercell at one k-point, with the atoms held where r²SCAN left them after a search in PBEsol, and corrected for its size", "program": "VASP 6.6.1, with our DFT code for the band gap and the permittivities, and pydefect 0.10.1 for the correction", "known_error": "Seventeen donors' levels were 0.19 eV from measured ones on average, but the six deeper than 0.1 eV were 0.4 off and the worst 1.7."}, "notes": ["Charges from +1 to −1 were calculated, in a supercell of 84 atoms whose images lie 9.5 Å apart. There, at one mean-value k-point, away from Γ, VASP relaxed eleven defect structures with PBEsol, and then, with r²SCAN, the best at each charge that the defect held. A relaxation stops, often at its first step in the second functional, once it is predicted to gain under 4 meV more in the first or 8 meV in the second, and that gain is counted. One that runs out of steps may have up to 50 meV left. The size correction (after Kumagai and Oba) uses a static permittivity of 7.3 to 11.1 by axis.", "VASP then ran DD-RSH-CAM on four of the defect's structures and on the perfect cell, with the atoms held. Those are the states that were stable in r²SCAN or might become so, and the hybrid hasn't tested any other charge. The valence-band top is the perfect cell's highest level, moved by r²SCAN's step from its k-point to the true top, and the gap of 6.6 eV is DD-RSH-CAM's by our DFT code. These values leave out spin–orbit coupling, which narrows the ground state's gap by 0.31 eV. DD-RSH-CAM's share of exact exchange falls from 100% at short range to 30% at long range, which is the inverse of the crystal's electronic permittivity, and is half way between at 0.4 Å.", "Only the nearest neighbours are listed, so longer bonds may be left out.", "The remaining notes are on the crystal's structure and ground state.", "With spin–orbit coupling a gap in r²SCAN is usually too narrow, so it needn't be nearer the real one than the gap without."], "caution": "Some of these results are doubtful; see the notes after them.", "values": {"host_band_gap_eV": 6.63, "stable_charges": [1, 0, -1], "transition_levels": [{"charges": "+1/0", "above_valence_band_eV": 5.42, "below_conduction_band_eV": 1.22}, {"charges": "0/-1", "above_valence_band_eV": 5.82, "below_conduction_band_eV": 0.81}]}, "structure": {"cell": {"a": 6.844, "c": 9.51}, "sites": [["Bi", "4f", "1/3", "2/3", 0.0252], ["Si", "6h", 0.2793, 0.0653, 0.25], ["O", "6h", 0.0565, 0.8102, 0.25], ["O", "12i", 0.0787, 0.6632, 0.6086]], "relaxed_in": "r²SCAN", "starting_structure": "a calculated one from the Materials Project"}, "ground_state": {"method": "r²SCAN", "program": "our DFT code", "energy_above_hull_meV_per_atom": 3, "magnetic_order": "none"}, "notes_on_the_results": {"notes": ["As the Fermi level rises through the gap, the defect's charge goes from +1 to 0, then −1. (+1/0) lies 5.42 eV above the valence-band top and 1.22 eV below the conduction-band bottom. (0/−1) lies 5.82 eV above the valence-band top and 0.81 eV below the conduction-band bottom.", "Counting from the valence-band top, the study from r²SCAN's energies, in HSE06's gap of 5.1 eV, has (+1/0) at 3.94 eV; (0/−1) unsettled at 4.99 eV. That puts (+1/0) 1.15 eV below HSE06's conduction-band bottom. That study's energy at a charge of 0 isn't plain r²SCAN's, whose self-interaction tends to spread a carrier. The trapped electron's energy is taken from its orbital, as calculated in the same structure without that carrier.", "At a charge of +1, it has 4 O at 1.51 to 1.57 Å, where Si had 4 O at 1.61 to 1.65 Å. At a charge of 0, with one unpaired electron and 71% of the atoms' spin on one Bi, it has 4 O at 1.49 to 1.57 Å, where Si had 4 O at 1.61 to 1.65 Å. At a charge of −1, it has 4 O at 1.50 to 1.58 Å, where Si had 4 O at 1.61 to 1.65 Å.", "At a charge of −1, DD-RSH-CAM leaves a force of 0.9 eV/Å, net of any in the perfect cell, on an atom, so that state might gain up to some tenths of an eV by relaxing. With self-interaction taken out, the study in r²SCAN traps an electron 1.15 eV from the conduction-band bottom, at a charge of 0. Methods can differ by half an eV or more on such a carrier, even on one structure.", "At a charge of +1 at least one starting structure didn't settle, or rearranged the whole cell, and is left out.", "In the study in r²SCAN, the last electron at a charge of −1 is bound hardly more deeply, if at all, than one that traps itself in the perfect crystal, which gains 0.46 eV with its self-interaction avoided. So it may belong or pass to the host, and that charge may not be stable. In our tests on nine oxides of Zn, Cd or main-group metals, DD-RSH-CAM's gap was always wider than the measured one, by 0.7 eV on average. So this gap may be too wide, and levels may lie nearer one edge or both than is given.", "The remaining notes are on the crystal's structure and ground state.", "Without spin–orbit coupling, a wide gap in r²SCAN of an oxide of Bi is typically within about 10% of the measured edge of absorption."]}, "run_times": {"this_property": ["Our DFT code, r²SCAN DFPT permittivity and Born charges with their ground state (28 atoms, 48 k-points, further k-points of its own for the field's response): 19 s on 16 vCPUs (AMD EPYC).", "Our DFT code, RPA@r²SCAN dielectric matrix at one q-point with its ground state (28 atoms, 4 k-points, 1,609 empty bands, 150 eV screening cutoff): 52 s on 16 vCPUs (AMD EPYC).", "Our DFT code, DD-RSH-CAM single point (28 atoms, 18 k-points): 55 s on 16 vCPUs (AMD EPYC).", "Our DFT code, r²SCAN single point (28 atoms, 48 k-points): 11 s on 4 vCPUs (AMD EPYC).", "Our DFT code, r²SCAN single point (28 atoms, 144 k-points): 8 s on 16 vCPUs (AMD EPYC).", "Our DFT code, HSE06 single point (28 atoms, 18 k-points): 41 s on 16 vCPUs (AMD EPYC).", "Our DFT code, r²SCAN single point with band energies (28 atoms, 75 k-points, bands at 4 k-points): 20 s on 4 vCPUs (AMD EPYC).", "Our DFT code, r²SCAN DFPT Γ-point phonons, permittivity and Born charges with their ground state (28 atoms, 48 k-points, further k-points of its own for the field's response): 85 s on 16 vCPUs (Intel Xeon).", "pydefect, finite-size charge corrections, 19 runs: 2 to 4 s each on 4 vCPUs, summing to 44 s.", "Its runs, timed or not, include those on the perfect crystal, and the semilocal search for the defect's structures."]}}